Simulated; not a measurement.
{"formula": "FeIn2TiO6", "space_group": "P1", "property": "relaxed structure and formation energy", "method": {"name": "r²SCAN+U (U = 2.5 eV on Fe and 1.4 eV on Ti)", "program": "dft", "known_error": "On oxides and halides with a U in our tests, it missed measured formation enthalpies by 0.03 eV per atom and volumes by 1% on average. Its competing phases and elements may have used any of our builds. Put on one zero, their energies agreed within 0.13 meV per atom in nine of ten, but about one magnetic run in fifty ended in another state."}, "notes": ["A learned potential took the relaxation's first steps, and DFT finished it. No distortion of lower symmetry was looked for, except any that an order of spins or orbitals brings, so the crystal may be unstable against one.", "The hull is built from a list of measured and predicted phases of these elements, in the same method. Most of those were relaxed by a learned potential and then loosely by DFT, which in a few left the potential's cell as it was.", "The energies of the metals with a U, and of O₂, F₂ and Cl₂, each have a shift that is fitted to measured formation enthalpies.", "A label such as In1 counts that element's sites, in the structure's order.", "The formation energy is relative to Fe's fitted energy, tetragonal In, Ti's fitted energy and O₂'s fitted energy.", "Our list of phases has no other structure of this formula, so none was compared.", "Its gap is called direct or indirect in the zone of the magnetic cell, which is twice as large as the crystal's primitive cell and folds its bands.", "In our tests on oxides, the gap in r²SCAN with a U missed measured ones by 0.5 eV on average, and was about as often too wide as too narrow.", "r²SCAN+U can choose the wrong magnetic order, or give one to a crystal that really has none."], "caution": "Some of these results are doubtful; see the notes after them.", "values": {"formation_energy_eV_per_atom": -2.214, "energy_above_hull_meV_per_atom": 52, "band_gap_eV": 1.4, "gap_is_direct": true, "least_direct_gap_eV": 1.4, "density_g_per_cm3": 6.12, "volume_Å3_per_atom": 11.65, "magnetic_order": "antiferromagnetic", "kind_of_order_is_decided_in_this_method": true, "net_moment_μB_per_formula_unit": 0.0, "dimensions_of_bonding": 3, "is_polar": true, "nearest_neighbours_Å": {"Ti–O": 1.9, "Fe–O": 2.0, "In–O": 2.1}, "neighbours": {"Fe": "6 O at 2.00 to 2.35 Å [FeO₆ octahedron, uneven bonds, angles 78 to 104°]", "In1 and In2": "6 O at 2.10 to 2.29 Å [InO₆ octahedron, angles 73 to 109°]", "Ti": "6 O at 1.90 to 2.10 Å [TiO₆ octahedron, uneven bonds, angles 79 to 101°]", "O1, O4 and O5": "1 Ti at 1.90 to 1.92 Å, 2 In at 2.13 to 2.29 Å and 1 Fe at 2.22 to 2.35 Å", "O2, O3 and O6": "1 Fe at 2.00 to 2.10 Å, 1 Ti at 2.06 to 2.10 Å and 2 In at 2.10 to 2.25 Å"}, "shortest_distances_of_other_pairs_Å": {"In–Ti": 3.01, "Fe–In": 3.09, "Fe–Ti": 3.79, "In–In": 3.83}, "lowest_mixture_of_other_formulas": [{"formula": "In2O3", "space_group": "Ia-3", "share_of_atoms": 0.5, "formation_energy_eV_per_atom": -1.94, "structure_is_from": "the Materials Project"}, {"formula": "FeTiO3", "space_group": "P-1", "share_of_atoms": 0.5, "formation_energy_eV_per_atom": -2.592, "structure_is_from": "the Materials Project"}], "energy_above_that_mixture_meV_per_atom": 52}, "structure": {"cell": {"a": 5.312, "b": 5.335, "c": 5.616, "alpha": 91.2, "beta": 117.44, "gamma": 119.47}, "sites": [["Fe", "1a", 0, 0, 0], ["In", "1a", 0.4329, 0.714, 0.1531], ["In", "1a", 0.4328, 0.214, 0.6541], ["Ti", "1a", 0.0067, 0.5009, 0.5163], ["O", "1a", 0.1839, 0.7734, 0.3347], ["O", "1a", 0.1925, 0.8881, 0.8177], ["O", "1a", 0.4959, 0.6149, 0.8104], ["O", "1a", 0.5534, 0.4082, 0.332], ["O", "1a", 0.9224, 0.1402, 0.3225], ["O", "1a", 0.9236, 0.31, 0.8089]], "relaxed_in": "r²SCAN+U (U = 2.5 eV on Fe and 1.4 eV on Ti)", "before_relaxation": {"source": "a calculated one from the Alexandria database", "space_group": "P1", "cell": {"a": 5.369, "b": 5.39, "c": 5.685, "alpha": 91.04, "beta": 117.39, "gamma": 119.52}, "sites": [["Fe", "1a", 0, 0, 0], ["In", "1a", 0.4299, 0.7121, 0.1469], ["In", "1a", 0.4338, 0.2137, 0.6545], ["Ti", "1a", 0.0039, 0.4986, 0.5107], ["O", "1a", 0.1817, 0.7716, 0.3317], ["O", "1a", 0.1893, 0.8847, 0.8134], ["O", "1a", 0.4952, 0.6146, 0.8063], ["O", "1a", 0.5542, 0.4068, 0.3288], ["O", "1a", 0.9217, 0.141, 0.3198], ["O", "1a", 0.923, 0.3076, 0.8056]]}}, "notes_on_the_results": {"notes": ["The lowest orders that were compared lie within 1 meV per magnetic atom of each other, so in this method the crystal would order only below about 10 K, if at all, unless other pairs of spins couple more strongly.", "Through its 6 O, Fe shares a face with 1 In, edges with 3 In, and corners with 3 In and 6 Ti. Through its 6 O, In1 shares a face with 1 Ti, edges with 3 Fe, and corners with 6 In (In–O–In 122 to 129°) and 3 Ti. Through its 6 O, In2 shares a face with 1 Fe, edges with 3 Ti, and corners with 3 Fe and 6 In (In–O–In 122 to 129°). Through its 6 O, Ti shares a face with 1 In, edges with 3 In, and corners with 6 Fe and 3 In.", "Occupations of the d shells' natural orbitals, out of 1 for each spin, with U = 2.5 eV on Fe and 1.4 eV on Ti: Fe, majority 1.00 × 2, 0.99 × 3 and minority 0.98, 0.12, 0.08, 0.04, 0.03; Ti, 0.30, 0.29, 0.16 × 2, 0.15 in both spins.", "The electrons with a U may settle in several states, and this is the lowest that a search found in this cell."]}, "run_times": {"relaxation_and_ground_state": ["The learned potential PET-OMat, first guess at the structure, which DFT may not use (10 atoms): 11 s on 4 vCPUs (AMD EPYC).", "r²SCAN+U single point, 15 runs: from 9 s (10 atoms, 60 k-points, light settings) to 57 s (10 atoms, 100 k-points, spin-polarised) on 4 vCPUs (AMD EPYC), summing to 7.7 min.", "r²SCAN+U single point, 3 runs (20 atoms, 32 k-points, spin-polarised, light settings): 14 to 17 s each on 16 vCPUs (AMD EPYC), summing to 45 s.", "r²SCAN+U search for the lowest filling of the orbitals, 2 runs (spin-polarised, light settings): 26 s (20 atoms, 12 k-points) and 84 s (10 atoms, 3×3×3 k-mesh) on 4 vCPUs (AMD EPYC).", "r²SCAN+U relaxation, 4 runs (spin-polarised): from 35 s (10 atoms, 7×7×7 k-mesh, 2 steps) to 53 s (20 atoms, 196 k-points, 2 steps) on 16 vCPUs (AMD EPYC), summing to 2.8 min.", "r²SCAN+U single point with band energies, 2 runs (20 atoms, 196 k-points, spin-polarised): 50 s (bands at 53 k-points) and 71 s (bands at 133 k-points) on 16 vCPUs (AMD EPYC).", "Together these used 2.1 vCPU-hours."]}}